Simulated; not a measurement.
{"formula": "BaLaInSe4", "space_group": "P2_1/m", "property": "refractive index and optical absorption", "method": {"name": "r²SCAN+rVV10 by independent particles, moved to HSE06's gap, without excitons, local fields, phonons or spin–orbit coupling", "program": "dft", "known_error": "In our tests on 54 crystals with direct gaps over 1.2 eV, it missed the refractive index measured below the gap by 3% on average, while Abbe numbers were about a quarter too high, and absorption near the edge was often only half the measured."}, "notes": ["r²SCAN+rVV10 misplaces the f levels of La, so the transitions from or to them are unreliable.", "The onsets share the error of HSE06's gap. In our tests on 150 semiconductors to which it gave 1 to 4 eV, HSE06 missed the measured gap by 0.3 eV on average, and was up to about 1 eV too narrow in ionic ones.", "Coordinates of k are in the reciprocal axes of the conventional cell.", "The remaining notes are on the crystal's structure and ground state.", "The gap in r²SCAN+rVV10 is typically 20 to 30% too narrow, by our tests."], "structure": {"cell": {"a": 7.124, "b": 7.114, "c": 8.826, "beta": 107.48}, "sites": [["Ba", "2e", 0.2402, 0.25, 0.0565], ["La", "2e", 0.2284, 0.25, 0.5579], ["In", "2e", 0.7659, 0.25, 0.6812], ["Se", "2e", 0.5466, 0.25, 0.3958], ["Se", "2e", 0.5667, 0.25, 0.8752], ["Se", "4f", 0.0199, 0.5171, 0.7317]], "relaxed_in": "r²SCAN+rVV10", "starting_structure": "a calculated one from the Alexandria database"}, "values": {"refractive_index_at_long_wavelengths": 2.51, "electronic_permittivity": 6.29, "refractive_index_at_589_nm": 2.71, "refractive_index_at_589_nm_by_polarisation": {"at 45° from c": 2.68, "along b": 2.72, "at 27° from a": 2.73}, "birefringence_at_long_wavelengths": 0.061, "birefringence_at_589_nm": 0.053, "abbe_number": null, "onset_of_direct_absorption_at_1_per_μm_eV": 2.79, "onset_above_band_gap_eV": 0.85, "onset_of_direct_absorption_at_10_per_μm_eV": 3.27, "direct_absorption_at_589_nm_per_μm": 0, "efficiency_of_an_ideal_solar_cell_0.5_μm_thick_by_direct_absorption_percent": 6.5}, "ground_state": {"method": "r²SCAN+rVV10", "program": "dft", "energy_above_hull_meV_per_atom": 76, "magnetic_order": "none"}, "notes_on_the_results": {"notes": ["Every transition is moved up by 0.38 eV, which makes the least direct gap 2.18 eV, as in HSE06. The band gap in HSE06 is 1.94 eV, and without phonons nothing is absorbed between the two.", "The transition across r²SCAN+rVV10's least direct gap, at a point near k = (0.43, 0, 0), is weak: its Kane energy 2|p|²/m is 0.02 eV, as a mean over polarisations. The first transition at that point whose mean Kane energy is 1 eV or more lies 1.09 eV higher.", "Direct absorption that is under 1 per μm, but can still matter in a thick piece, begins at the least direct gap of 2.18 eV.", "Some polarisation reaches 1 per μm at 2.65 eV, and at 3.09 eV all of them do, a spread of 0.44 eV. The first polarisation lies along b and the last at 38° from a, 90° apart.", "Up to 9 eV, the mean ε₂, smoothed by 0.1 eV, has a peak of 10 at 6.0 eV.", "The mean index rises by 0.1967 from 656 to 486 nm, for an Abbe number of 8.7, which doesn't count, since the crystal absorbs at or near those wavelengths.", "Sunlight (AM1.5G) offers 16.1 mA/cm² above the band gap of 1.94 eV, of which a film 500 nm thick on a mirror, with no reflection at its front, absorbs 4.4 by direct transitions. With only the radiative loss of a perfect absorber with that gap, a film's efficiency would be 6.5%."]}, "run_times": {"this_property": ["HSE06 single point with band energies (14 atoms, 24 k-points, bands at 3 k-points): 33 s on 16 vCPUs (AMD EPYC).", "r²SCAN+rVV10 single point with independent-particle optics (14 atoms, 40 k-points, 207 bands, k·p interpolation between the k-points): 3.0 min on 4 vCPUs (AMD EPYC).", "r²SCAN+rVV10 single point with independent-particle optics (14 atoms, 40 k-points, 1 k-point for the optics, 61 empty bands): 69 s on 4 vCPUs (AMD EPYC).", "Together these used 26 vCPU-minutes."]}}